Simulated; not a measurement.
{"formula": "Ni5Au3", "space_group": "Cmmm", "property": "electric field gradients and quadrupole couplings", "method": {"name": "r²SCAN", "program": "our DFT code", "known_error": "In our tests on 74 crystals, none a known magnet or with a U, 83 quadrupole couplings lay typically 10% from the measured ones, but small ones can be far off, and in four salts with nearly degenerate d orbitals Fe's Mössbauer splittings were mostly 1.6 to 3 times too large."}, "notes": ["The gradients are for atoms at rest. Vzz is the tensor's principal value of largest size. A coupling is the size of eQVzz/h, for the isotope's tabulated quadrupole moment Q (Stone, IAEA, INDC(NDS)-0833, 2021). A site's number counts its element's sites in the structure's order. The gradients are calculated with harder PAW data than usual, which can change the gradients at elements other than Au by about a tenth.", "Spin–orbit coupling is left out, which can move the gradients at and beside Au. In our tests it moved some heavy elements' by next to nothing, and Bi's in Bi₂Se₃ by over half.", "The gradients are those of the magnetic state, whose order, uneven filling of the orbitals or slight distortion can give a site a gradient or an asymmetry that the structure's symmetry forbids. Where it makes a site's atoms differ, the largest is given. An NQR line leaves out the hyperfine field of that order, which would split it.", "The remaining notes are on the crystal's structure and ground state.", "r²SCAN can give a metal moments that are too large, or that the real one lacks, and can choose the wrong order."], "caution": "Some of these results are doubtful; see the notes after them.", "values": {"sites": {"Ni1": {"Vzz_1e21_V_per_m2": 3.52, "asymmetry": 0.67, "isotope": "61Ni", "quadrupole_coupling_size_MHz": 13.8, "highest_NQR_line_MHz": 7.39}, "Ni2": {"Vzz_1e21_V_per_m2": 2.22, "asymmetry": 0.54, "isotope": "61Ni", "quadrupole_coupling_size_MHz": 8.68, "highest_NQR_line_MHz": 4.55}, "Ni3": {"Vzz_1e21_V_per_m2": 1.89, "asymmetry": 0.21, "isotope": "61Ni", "quadrupole_coupling_size_MHz": 7.38, "highest_NQR_line_MHz": 3.72}}}, "structure": {"cell": {"a": 7.302, "b": 7.666, "c": 3.774}, "sites": [["Ni", "2a", 0, 0, 0], ["Ni", "4e", 0.25, 0.25, 0], ["Ni", "4h", 0.246, 0, 0.5], ["Au", "2b", 0.5, 0, 0], ["Au", "4j", 0, 0.2376, 0.5]], "relaxed_in": "r²SCAN", "starting_structure": "a guess, made by putting other elements into a known structure and scaling its cell"}, "ground_state": {"method": "r²SCAN", "program": "our DFT code", "energy_above_hull_meV_per_atom": 145, "magnetic_order": "ferromagnetic"}, "notes_on_the_results": {"notes": ["By Löwdin's projections, Au1's d orbitals hold 9.69 electrons, and dxy + dx²−y² − (dxz + dyz)/2 − dz² is 0.00, with z along the axis of Vzz; Au2's d orbitals hold 9.67 electrons, and dxy + dx²−y² − (dxz + dyz)/2 − dz² is 0.00, with z along the axis of Vzz. These counts move charge from anions to cations, so they compare only between sites with like neighbours, and to about 0.03 electron. A positive imbalance makes Vzz more positive, but uneven p orbitals, which aren't counted, often outweigh it.", "The gradient at Ni1, Ni2 and Ni3 is less sure than the known error says. In our repeats of gradients over 0.3 × 10²¹ V/m² that passed our other checks, our DFT code's and VASP's sizes differed by over a quarter at 17 of 48 sites of Ni and 12 of 44 of Ir, against 4% of all others.", "At Ni1, Ni2 and Ni3, a coarser mesh of k-points may change the gradient by up to a quarter, or by 0.04 × 10²¹ V/m² where it is small."]}, "run_times": {"this_property": ["Our DFT code, r²SCAN single point with electric field gradients, 2 runs (8 atoms, spin-polarised, 800 eV cutoff): 2.2 min (1,728 k-points) and 4.1 min (3,630 k-points) on 16 vCPUs (AMD EPYC).", "Our DFT code, r²SCAN single point (8 atoms, 1,000 k-points, spin-polarised): 68 s on 16 vCPUs (AMD EPYC).", "Together these used 2.0 vCPU-hours."]}}